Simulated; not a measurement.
{"formula": "SrNbVO6", "space_group": "P3", "property": "electronic permittivity and Born charges", "method": {"name": "HSE06 perturbation theory, with the ions held, on the structure from r²SCAN", "program": "dft", "known_error": "In our tests of HSE06 on 19 crystals without moments, the electronic permittivity was typically 2% from the measured one, and at worst 35% too low."}, "notes": ["The indices and the reflectance, at normal incidence, hold well below the gap and above the vibrations, and the polarisability is by Clausius and Mossotti's relation. A single permittivity is a mean over directions, and the single index and the reflectance follow from the mean electronic permittivity. The principal indices are listed lowest first, and the birefringence is their spread.", "Tensors have x along a and y in the plane of a and b, and a Born tensor is that of the atom at its site's listed position, with a row for each direction of the field. An element's sites are numbered in the structure's order.", "The structure's stability wasn't tested in HSE06.", "The remaining notes are on the crystal's structure and ground state.", "In our tests on thirteen oxides of pentavalent V, the gap in r²SCAN was from 13% narrower than the measured one to 30% wider, and more often wider."], "values": {"electronic_permittivity": 4.03, "refractive_index": 2.01, "principal_refractive_indices": [1.729, 2.132, 2.132], "birefringence": 0.404, "reflectance_below_the_gap": 0.112, "electronic_polarisability_Å3_per_formula_unit": 14.8, "electronic_permittivity_tensor": [[4.55, 0, 0], [0, 4.55, 0], [0, 0, 2.99]], "born_charges_e": [{"site": "Sr", "mean": 2.8, "tensor": [[2.56, 0.28, 0], [-0.28, 2.56, 0], [0, 0, 3.29]]}, {"site": "Nb", "mean": 5.56, "tensor": [[7.1, -0.23, 0], [0.23, 7.1, 0], [0, 0, 2.48]]}, {"site": "V", "mean": 5.18, "tensor": [[6.49, -0.3, 0], [0.3, 6.49, 0], [0, 0, 2.57]]}, {"site": "O1", "mean": -2.28, "tensor": [[-1.52, 0.36, -0.57], [0.3, -3.9, 0.09], [-0.54, -0.02, -1.42]]}, {"site": "O2", "mean": -2.23, "tensor": [[-3.75, 0.9, 0.58], [0.8, -1.58, 0.29], [0.46, 0.34, -1.35]]}]}, "structure": {"cell": {"a": 5.161, "c": 5.337}, "sites": [["Sr", "1a", 0, 0, 0], ["Nb", "1b", "1/3", "2/3", 0.4476], ["V", "1c", "2/3", "1/3", 0.5534], ["O", "3d", 0.3841, 0.0158, 0.2974], ["O", "3d", 0.3946, 0.3824, 0.704]], "relaxed_in": "r²SCAN", "starting_structure": "a calculated one from the Alexandria database"}, "ground_state": {"method": "r²SCAN", "program": "dft", "energy_above_hull_meV_per_atom": 47, "magnetic_order": "none"}, "run_times": {"this_property": ["HSE06 single point (9 atoms, 3×3×3 k-mesh): 8 s on 16 vCPUs (Intel Xeon).", "HSE06 DFPT permittivity and Born charges with their ground state (9 atoms, 3×3×3 k-mesh, further k-points of its own for the field's response): 55 s on 16 vCPUs (Intel Xeon).", "Together these used 17 vCPU-minutes."]}}